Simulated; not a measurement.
{"property": "capture of carriers at a defect's level", "host": "silicon", "formula": "Si", "space_group": "Fd-3m", "defect": "an interstitial vanadium (V, which isn't a vacancy)", "symbol": "V_i", "level": "(+2/+1)", "series": ["Capture at the levels of V_i in silicon", "Capture at the (+2/+1) level of V_i in silicon, alone and with a neighbouring defect", "Capture at the (+2/+1) level of interstitials in silicon", "Capture at the (+2/+1) level of interstitial V, in several hosts"], "method": "Every value is calculated by DFT, and not measured, in our plane-wave PAW DFT code. Each is under its method's name: the screened hybrid HSE06; DD-r²SCAN, which is r²SCAN with a share of 1/ε∞ = 0.089 of unscreened exact exchange; the middle-range hybrid HISS; or plain r²SCAN, whose gap is too narrow. The cell has 216 sites, on r²SCAN's lattice, with a shifted 2×2×2 k-mesh and smooth cutoffs centred on 360 eV (HSE06 and HISS) and 390 eV (DD-r²SCAN and r²SCAN). Each charge's start came from a search of many sites, shapes and spins in r²SCAN and HSE06, on an earlier build. HSE06 relaxed those starts. To find two states that a downhill path joins, one charge's structure is then given the other charge and relaxed. Each method relaxed both states at those spins, and followed each along the line through the minima, with closed shells kept unpolarised. Lower electronic states were searched for at both minima's structures, and not at the other points. The points take a looser SCF tolerance than the default, which moved a test's energy by under 0.2 meV. Where the carrier leaves its orbital on the defect, the difference of the two curves is extended as a straight line. Levels have Kumagai and Oba's correction (Phys. Rev. B 89, 195205), and count from that method's own band edges. Cross-sections follow Alkauskas, Yan and Van de Walle (Phys. Rev. B 90, 075202), on each method's anharmonic curves. All take HSE06's electron–phonon coupling with the bands within 26 meV of the edge, uncorrected for the cell's charge, and a point charge's Sommerfeld factor at HSE06's harmonic mean mass. That analysis is by our own code. There is no spin–orbit coupling, dispersion term, vibrational entropy or narrowing of the gap by vibrations.", "lab_check": {"result": "This kind missed most of the marks that were set before it was compared with measurements. Only its levels passed. The figures are HSE06's, mostly for Si, Ge and GaN, and no gate oxide or silicon nitride was checked.", "levels": "Passed in HSE06 and DD-r²SCAN, and missed in the other two. 55 of 57 were found, and missed by 0.13 eV on average (10% of the gap), and by up to 0.67. DD-r²SCAN's missed by 0.13, HISS's by 0.18 and r²SCAN's by 0.28. Differences within a host missed by 0.14 eV, which is 90% of their mean size, though those over 0.2 eV had the right sign in 93% of pairs. The only three in oxides (Ga₂O₃ and ZnO) were all about 0.4 eV too shallow (34 to 71% of their depth). HSE06's gaps of GaN and AlN are 8% too narrow, and the other hybrids' 5 to 16% too wide. Oxides' gaps may be further off.", "relaxation_energies": "Missed. 20 were too large by 0.17 eV on average (53% of the measured mean), as an offset and not a factor, and the other hybrids' were larger still. In GaN about 0.07 eV of that comes from how the measured ones are defined. Changes within a host were good to 28%, and those over 0.1 eV had the right sign in 96% of pairs. Ten phonon energies were 37% too low, largely as they leave out the ions beyond the cell.", "light": "Missed. All 16 energies were too low, by 0.45 eV on average (17%; DD-r²SCAN's missed by 12% and HISS's by 11%) and by up to 1.3 in ZnO, though changes over 0.2 eV within a host all had the right sign. Ten widths in GaN were within 11% on average, but their order was unreliable.", "cross_sections": "Missed badly. 30 of 44 got a value. The 16 that release under three times their relaxation energy were off by a median factor of 10, and by up to 10⁵. The other 14 were off by a median factor of about 6,000, and by up to 10¹⁰ or more, nearly all too low, as were all 7 at attractive centres.", "barriers": "Missed. The cross-sections' own had a value for only 11, which missed by 0.02 eV on average, or as much as their size. Of the 16 classical barriers on the curves, 8 were under 0.1 eV, and the rest were 0.12 to 2.3 eV. So a high barrier or a small cross-section here doesn't show that the real capture is slow."}, "known_error": "A random sample, of 69 levels of 25 defects, was repeated in HSE06 in a cell about twice as large, at one k-point. In gaps over 2 eV the levels moved by 0.3% of the gap on average, the relaxation energies by 1.5% of their mean and the barriers by 5% of theirs. In narrower gaps those were 1.3%, 7% and 27%, the last mostly in a few cases. Cross-sections typically moved under twofold, but at worst by over 10⁵ (in Ge). By the later, fuller set of those repeats, about one in nine distances between the minima, and one in seven Huang–Rhys factors, moved by 10% or more. Searching 26 crossings in all coordinates changed their barriers by about 20% of their mean, and lowered 5 by over 0.1 eV. In a small cell, VASP's HSE06 repeated 172 sums of the two relaxation energies to 0.3% of their mean in the wider gaps, and to 0.5% in the narrower. In one more it ended in another electronic state, and was 55% higher. A barrier that rests on an extended curve is rough. Searching 61 defects again, with three times the random moves, found a lower state at 7 of their 183 stable charges (4%).", "definitions": "Q is the mass-weighted distance along the straight line from the higher charge's minimum (x = 0) to the lower's (x = 1). A charge's relaxation energy is its energy at the other's structure above its own minimum. Its phonon energy is from the cell's curvature along Q about that minimum, and its Huang–Rhys factor counts the phonons in its relaxation. A barrier on the curves is the least classical energy at which the two states meet, with the carrier at its band's edge. Tunnelling or a crossing off the line can make a real activation energy far lower, and a repulsive centre's field adds to it. Marcus's is (released − λ)²/4λ, for the mean relaxation energy λ, where the two are within twofold. A capture is inverted if it releases more than the final charge's relaxation energy. Light's energies are vertical ones, between the level and that band's edge. They're given where they lie in the gap and both charges keep the carrier on the defect, and don't show that it glows. A width is at half height, for a Gaussian. It takes one vibration along the line for all those in the cell, and so is narrower than they would give wherever soft and stiff ones both take part. A cross-section is for direct capture by many phonons alone, into one final structure, and is the coefficient over √(3kT/m), with the density-of-states mass. It leaves out capture through excited or hydrogen-like states, other vibrations, Auger capture and light, so a real one can be far larger. The carrier is taken to be in its band, though many oxides trap holes by themselves. A host's atom between the sites, with an empty site beside it, has sometimes just swung aside by about 1 Å, with its bonds whole. A small v is a vacancy.", "notes_with_values_in_HSE06_unless_they_name_another_method": ["Some of these results are doubtful; see the notes after them."], "band_gap_eV": {"HSE06": 1.14, "DD-r²SCAN": 1.15, "HISS": 1.42, "r²SCAN": 0.77}, "level_above_valence_band_eV": {"HSE06": 0.43, "DD-r²SCAN": 0.4, "HISS": 0.63, "r²SCAN": 0.2}, "distance_between_the_minima_u½Å": {"HSE06": 0.38, "DD-r²SCAN": 0.39, "HISS": 0.37, "r²SCAN": 0.4}, "longest_move_of_an_atom_Å": {"HSE06": 0.01, "DD-r²SCAN": 0.02, "HISS": 0.02, "r²SCAN": 0.02}, "states": [{"charge": 2, "net_spin_μB": 3, "structure_in_HSE06": "One V lies between the sites, with 10 Si at 2.48 to 2.76 Å.", "relaxation_energy_eV": {"HSE06": 0.02, "DD-r²SCAN": 0.02, "HISS": 0.02, "r²SCAN": 0.02}, "phonon_energy_meV": {"HSE06": 31, "DD-r²SCAN": 32, "HISS": 32, "r²SCAN": 31}, "Huang_Rhys_factor": {"HSE06": 0.54, "DD-r²SCAN": 0.58, "HISS": 0.54, "r²SCAN": 0.6}}, {"charge": 1, "net_spin_μB": 4, "structure_in_HSE06": "One V lies between the sites, with 10 Si at 2.48 to 2.75 Å.", "relaxation_energy_eV": {"HSE06": 0.02, "DD-r²SCAN": 0.02, "HISS": 0.02, "r²SCAN": 0.02}, "phonon_energy_meV": {"HSE06": 31, "DD-r²SCAN": 32, "HISS": 32, "r²SCAN": 31}, "Huang_Rhys_factor": {"HSE06": 0.54, "DD-r²SCAN": 0.57, "HISS": 0.54, "r²SCAN": 0.59}}], "electron_capture": {"reaction": "V_i(+2) + e⁻ → V_i(+1)", "centre": "attractive", "energy_released_eV": {"HSE06": 0.71, "DD-r²SCAN": 0.74, "HISS": 0.8, "r²SCAN": 0.57}, "barrier_rests_on_an_extended_curve_in": "HSE06 and HISS", "barrier_on_the_curves_eV": {"HSE06": "over 2.5", "DD-r²SCAN": "over 2.5", "HISS": "over 2.5", "r²SCAN": "over 2.5"}, "Marcus's_barrier_eV": {"HSE06": "over 2.5", "DD-r²SCAN": "over 2.5", "HISS": "over 2.5", "r²SCAN": "over 2.5"}, "emitted_light_eV": {"HSE06": 0.69, "DD-r²SCAN": 0.73, "HISS": 0.78, "r²SCAN": 0.55}, "its_width_at_0_K_eV": {"HSE06": 0.05, "DD-r²SCAN": 0.06, "HISS": 0.06, "r²SCAN": 0.06}, "absorbed_light_that_frees_the_carrier_eV": {"HSE06": 0.73, "DD-r²SCAN": 0.76, "HISS": 0.81, "r²SCAN": 0.59}, "doubts_on_the_cross_section": "In HSE06 the capture releases over three times its relaxation energy, where one vibration gives far too little, and other routes usually take over. An attractive centre often captures much faster through its hydrogen-like states.", "direct_multiphonon_cross_section_at_300_K_cm²": {"HSE06": "under 1e-24", "DD-r²SCAN": "under 1e-24", "HISS": "under 1e-24", "r²SCAN": "under 1e-24"}, "in_HSE06": {"coupling_eV_per_u½Å": 0.0016, "coupling_taken_at": "V_i(+1)", "Sommerfeld_factor_at_300_K": 15.0}}, "hole_capture": {"reaction": "V_i(+1) + h⁺ → V_i(+2)", "centre": "repulsive", "energy_released_eV": {"HSE06": 0.43, "DD-r²SCAN": 0.4, "HISS": 0.63, "r²SCAN": 0.2}, "barrier_on_the_curves_eV": {"HSE06": 2.32, "DD-r²SCAN": 1.78, "HISS": "over 2.5", "r²SCAN": 0.42}, "Marcus's_barrier_eV": {"HSE06": "over 2.5", "DD-r²SCAN": 2.02, "HISS": "over 2.5", "r²SCAN": 0.46}, "emitted_light_eV": {"HSE06": 0.41, "DD-r²SCAN": 0.39, "HISS": 0.61, "r²SCAN": 0.19}, "its_width_at_0_K_eV": {"HSE06": 0.05, "DD-r²SCAN": 0.06, "HISS": 0.06, "r²SCAN": 0.06}, "absorbed_light_that_frees_the_carrier_eV": {"HSE06": 0.45, "DD-r²SCAN": 0.42, "HISS": 0.64, "r²SCAN": 0.22}, "doubts_on_the_cross_section": "In HSE06 the capture releases over three times its relaxation energy, where one vibration gives far too little, and other routes usually take over. The coupling along the line is very weak, as it is where symmetry forbids it, so other vibrations, or a band just past the edge, may carry the capture.", "direct_multiphonon_cross_section_at_300_K_cm²": {"HSE06": "under 1e-24", "DD-r²SCAN": "under 1e-24", "HISS": "under 1e-24", "r²SCAN": 5.1e-23}, "in_HSE06": {"coupling_eV_per_u½Å": 0.0002, "coupling_taken_at": "V_i(+1)", "Sommerfeld_factor_at_300_K": 0.042}}, "agreement_between_methods": {"the_level_lies": {"in the gap's lower half": "HSE06, DD-r²SCAN, HISS and r²SCAN"}, "the_lower_barrier_on_the_curves_is": {"the hole's": "HSE06, DD-r²SCAN and r²SCAN", "neither, within 0.05 eV or both too high": "HISS"}, "the_electron's_capture_is": {"inverted": "HSE06, DD-r²SCAN, HISS and r²SCAN"}, "the_hole's_capture_is": {"inverted": "HSE06, DD-r²SCAN, HISS and r²SCAN"}, "range_of_λ_among_the_hybrids_as_percent_of_its_mean": 8}, "atoms_in_HSE06": {"orbital_that_takes_the_carrier": "By Löwdin's projections at x = 0.5 and one k-point, which can make like atoms differ, it has 55% on V1 (mostly d), 7% on Si1 (mostly p), 6% on Si3 (mostly p), 6% on Si2 (mostly p) and 6% on Si4 (mostly p), and 4% on the half of the atoms that is furthest from the defect.", "bonds_and_near_distances_that_change_most_Å_from_+2_to_+1": ["Si7–V1 2.758 → 2.744", "Si9–V1 2.758 → 2.745", "Si8–V1 2.758 → 2.745", "Si5–V1 2.758 → 2.745", "Si15–Si1 2.341 → 2.329", "Si14–Si2 2.341 → 2.329"], "columns": "atom | place at x = 0, in Å from the defect's middle | move to x = 1, in Å | moments at x = 0 and 1, in μB", "nearest_atoms": ["V1 | 0.00 0.00 0.00 | 0.00 0.00 0.00 | 2.22 2.60", "Si1 | 1.43 -1.43 -1.43 | 0.00 0.00 0.00 | 0.05 0.11", "Si2 | -1.43 -1.43 1.43 | 0.00 0.00 0.00 | 0.05 0.11", "Si3 | -1.43 1.43 -1.43 | 0.00 0.00 0.00 | 0.05 0.11", "Si4 | 1.43 1.43 1.43 | 0.00 0.00 0.00 | 0.05 0.11", "Si5 | -2.76 0.00 0.00 | 0.01 0.00 0.00 | 0.06 0.09", "Si6 | 0.00 0.00 -2.76 | 0.00 0.00 0.01 | 0.06 0.08", "Si7 | 0.00 -2.76 0.00 | 0.00 0.01 0.00 | 0.06 0.09", "Si8 | 0.00 2.76 0.00 | 0.00 -0.01 0.00 | 0.06 0.09", "Si9 | 2.76 0.00 0.00 | -0.01 0.00 0.00 | 0.06 0.09", "Si10 | 0.00 0.00 2.76 | 0.00 0.00 -0.01 | 0.06 0.08", "Si11 | -4.09 -1.38 -1.38 | 0.00 0.01 0.01 | 0.00 0.01", "Si12 | 1.38 4.09 -1.38 | -0.01 0.00 0.01 | 0.00 0.01", "Si13 | -1.38 4.09 1.38 | 0.01 0.00 -0.01 | 0.00 0.01", "Si14 | -2.78 -2.78 2.78 | 0.01 0.01 -0.01 | 0.02 0.02", "Si15 | 2.78 -2.78 -2.78 | -0.01 0.01 0.01 | 0.02 0.02"]}, "curves_in_HSE06": {"columns": "x | Q in u½Å | the cell's energy in eV above its own minimum, of V_i(+2) | of V_i(+1). Brackets mark a point that the curve leaves out, as one charge's electrons are changing their state there or before it, and a dash one that wasn't obtained.", "points": ["-12.62 | -4.78 | 2.594 | –", "-9.20 | -3.48 | 1.395 | –", "-5.98 | -2.26 | 0.596 | (0.768)", "-2.87 | -1.09 | 0.138 | 0.250", "0.00 | 0.00 | 0.000 | 0.017", "0.50 | 0.19 | 0.004 | 0.004", "1.00 | 0.38 | 0.017 | 0.000", "3.88 | 1.47 | 0.259 | 0.142", "6.92 | 2.62 | 0.830 | 0.604", "9.98 | 3.78 | 1.742 | 1.404", "13.17 | 4.98 | 3.059 | 2.604"]}, "host_crystal": {"primitive_cell_Å": ["0.0000 2.7221 -2.7221", "-2.7221 -2.7221 0.0000", "0.0000 2.7221 2.7221"], "supercell_matrix": [[-3, -6, -3], [-3, 0, 3], [-3, 0, -3]], "nearest_image_Å": 16.3, "means_over_directions_in_HSE06": {"optical_permittivity": 11.22, "static_permittivity": 11.2}, "masses_of_one_band_and_valley_in_HSE06": {"electron": {"density_of_states": 0.32, "harmonic_mean": 0.26}, "hole": {"density_of_states": 0.57, "harmonic_mean": 0.22}}}, "notes_on_the_results": {"notes_with_values_in_HSE06_unless_they_name_another_method": ["This level was among the lab check's worse misses: in HSE06 the electron's cross-section was at least 10 decades too small and the hole's cross-section was at least 6 decades too small."]}, "run_times": ["HSE06 relaxation and search for lower electronic states in our DFT code, 3 runs (217 atoms): 40 to 157 s each on one H200.", "HSE06 in our DFT code: both charges' relaxations, the points of both curves, and the searches for lower electronic states (217 atoms): 611 s on one H200.", "HSE06 relaxation of the perfect supercell, and band edges in the primitive cell, in our DFT code (216 atoms): 15 s on one H200.", "HSE06 electron–phonon couplings with the band edges in our DFT code (217 atoms): 327 s on one H200.", "DD-r²SCAN in our DFT code: both charges' relaxations, the points of both curves, and the searches for lower electronic states (217 atoms): 792 s on one H200.", "DD-r²SCAN relaxation of the perfect supercell, and band edges in the primitive cell, in our DFT code (216 atoms): 20 s on one H200.", "HISS in our DFT code: both charges' relaxations, the points of both curves, and the searches for lower electronic states (217 atoms): 589 s on one H200.", "HISS relaxation of the perfect supercell, and band edges in the primitive cell, in our DFT code (216 atoms): 27 s on one H200.", "r²SCAN in our DFT code: both charges' relaxations, the points of both curves, and the searches for lower electronic states (217 atoms): 1,986 s on 32 vCPUs (AMD EPYC).", "r²SCAN relaxation of the perfect supercell, and band edges in the primitive cell, in our DFT code (216 atoms): 44 s on 32 vCPUs (AMD EPYC)."]}